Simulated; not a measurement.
{"formula": "OsTe2", "space_group": "Pnnm", "property": "Bader charges", "method": {"name": "r²SCAN, with Bader's analysis of the density", "program": "our DFT code", "known_error": "In our tests on over 100 crystals, our DFT code's and VASP's mean charges of an element differed by 0.01 e in the median, and by about 0.3 e at most, in perchlorates, where our DFT code's match a calculation with all the electrons."}, "notes": ["A Bader charge is not an oxidation state: in a salt it's usually smaller, and in an alloy it also counts how the atoms share the space.", "Our own script averages the atoms' charges, and gives any maximum of the density on a bond between two like atoms of a non-metal or metalloid to those atoms.", "The values leave out spin–orbit coupling."], "caution": "The crystal's structure or ground state is in some doubt; see the notes after the results.", "values": {"mean_charges_e": {"Os": -0.18, "Te": 0.09}, "mean_basin_volumes_Å3": {"Os": 19.9, "Te": 24.9}}, "structure": {"cell": {"a": 5.32, "b": 6.436, "c": 4.072}, "sites": [["Os", "2a", 0, 0, 0], ["Te", "4g", 0.2224, 0.367, 0]], "relaxed_in": "r²SCAN", "starting_structure": "a calculated one from the Materials Cloud three-dimensional crystals database, as copied in the data set Massive Atomic Diversity"}, "ground_state": {"method": "r²SCAN", "program": "our DFT code", "energy_above_hull_meV_per_atom": 0, "magnetic_order": "none"}, "notes_on_the_results": {"notes": ["The remaining notes are on the crystal's structure and ground state.", "Without spin–orbit coupling, a narrow gap in r²SCAN of a compound of Sb, Te, Hg or Tl can be too wide as well as too narrow."]}, "run_times": {"this_property": ["Our DFT code, r²SCAN single point with Bader charges (6 atoms, 280 k-points): 13 s on 4 vCPUs (AMD EPYC)."]}}